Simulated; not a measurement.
{"formula": "Sr2Pt4In3Bi", "space_group": "P-4m2", "property": "electric field gradients and quadrupole couplings", "method": {"name": "r²SCAN", "program": "dft", "known_error": "These runs use's own PAW data, which differ from the ground state's."}, "notes": ["Spin–orbit coupling is left out, which can move the gradients at and beside Pt, In and Bi. In our tests it moved some heavy elements' by next to nothing, and Bi's in Bi₂Se₃ by over half."], "values": {"sites": {"Sr": {"Vzz_1e21_V_per_m2": -0.99, "asymmetry": 0.19, "isotope": "87Sr", "quadrupole_coupling_size_MHz": 7.27, "highest_NQR_line_MHz": 1.21}, "Pt1": {"Vzz_1e21_V_per_m2": 18.2, "asymmetry": 0.0}, "Pt2": {"Vzz_1e21_V_per_m2": 17.0, "asymmetry": 0.0}, "Pt3": {"Vzz_1e21_V_per_m2": 9.78, "asymmetry": 0.37}, "In1": {"Vzz_1e21_V_per_m2": -1.63, "asymmetry": 0.0, "isotope": "115In", "quadrupole_coupling_size_MHz": 30.4, "highest_NQR_line_MHz": 5.07}, "In2": {"Vzz_1e21_V_per_m2": -5.92, "asymmetry": 0.03, "isotope": "115In", "quadrupole_coupling_size_MHz": 111, "highest_NQR_line_MHz": 18.4}, "Bi": {"Vzz_1e21_V_per_m2": -20.2, "asymmetry": 0.0, "Vzz_axis": "along c", "isotope": "209Bi", "quadrupole_coupling_size_MHz": 206, "highest_NQR_line_MHz": 34.4}}}, "structure": {"cell": {"a": 4.781, "c": 10.499}, "sites": [["Sr", "2g", 0, 0.5, 0.2327], ["Pt", "1a", 0, 0, 0], ["Pt", "1b", 0.5, 0.5, 0], ["Pt", "2g", 0, 0.5, 0.6306], ["In", "1c", 0.5, 0.5, 0.5], ["In", "2g", 0, 0.5, 0.8824], ["Bi", "1d", 0, 0, 0.5]], "relaxed_in": "r²SCAN", "starting_structure": "a calculated one from the Alexandria database"}, "ground_state": {"method": "r²SCAN", "program": "dft", "energy_above_hull_meV_per_atom": 60, "magnetic_order": "none"}, "notes_on_the_results": {"notes": ["The gradients are for atoms at rest. Vzz is the tensor's principal value of largest size. A coupling is the size of eQVzz/h, for the isotope's tabulated quadrupole moment Q (Stone, IAEA, INDC(NDS)-0833, 2021, and for Bi arXiv:2503.19488). A site's number counts its element's sites in the structure's order.", "By Löwdin's projections in the DFT code, Bi's p orbital along the axis of Vzz holds 1.15 electrons, and the two across it 1.03 each on average. These counts move charge from anions to cations, so they compare only between sites with like neighbours, and to about 0.03 electron. In our tests an imbalance of under 0.2 electron followed the gradient poorly.", "The gradient at Pt1, Pt2 and Pt3 is what is left of large parts that cancel.", "At Sr, Pt1, Pt2, Pt3, In1 and In2, a coarser mesh of k-points may change the gradient by up to a quarter, or by 0.04 × 10²¹ V/m² where it is small.", "We haven't compared a gradient at Pt1, Pt2 and Pt3 with measurement, so the known error doesn't cover it."]}, "run_times": {"this_property": ["r²SCAN single point with electric field gradients (10 atoms, 1,620 k-points): 83 s on 4 vCPUs (Intel Xeon).", "r²SCAN single point with electric field gradients on a coarser k-mesh as a check (10 atoms, 768 k-points): 2.3 min on 4 vCPUs (Intel Xeon).", "r²SCAN single point (10 atoms, 384 k-points): 44 s on 4 vCPUs (AMD EPYC).", "Together these used 18 vCPU-minutes."]}}